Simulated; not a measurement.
{"formula": "NaNi4(PO4)3", "space_group": "Pnnm", "property": "magnetic ground state among collinear orders", "method": {"name": "r²SCAN+U (U = 2.4 eV on Ni)", "program": "dft", "known_error": "On oxides and halides with a U in our tests, it told rightly whether a magnet has a net moment or is an antiferromagnet in 158 of 184, missed measured ordered moments by 0.3 μB on average, and gave an order to 10 of 11 that really have none. Its competing phases and elements may have used any of our builds. Put on one zero, their energies agreed within 0.13 meV per atom in nine of ten, but about one magnetic run in fifty ended in another state."}, "notes": ["The moments are spins alone, and a site's is that within a sphere whose radius is about 0.4 of its atom's shortest bond.", "A label such as Ni1 counts that element's sites, in the structure's order.", "In our tests on oxides of divalent Mn or Ni, the gap in r²SCAN with a U was mostly too narrow, by up to 1.8 eV."], "caution": "Some of these results are doubtful; see the notes after them.", "values": {"magnetic_order": "ferrimagnetic", "kind_of_order_is_decided_in_this_method": true, "net_moment_μB_per_formula_unit": 4.0, "magnetisation_T": 0.2, "site_moments_μB": {"Ni1": -1.7, "Ni2": 1.71, "Ni3": 1.71, "O1": 0.04, "O2": 0.05, "O3": -0.06, "O5": 0.06, "O6": 0.08, "O8": 0.05, "O9": 0.07}, "list_of_orders": [{"order": "the ground state's order (spins opposed in none of the Ni3–Ni3 pairs at 3.04 Å, none of the Ni1–Ni1 pairs at 3.05 Å, none of the Ni2–Ni3 pairs at 3.08 Å and all of the Ni1–Ni3 pairs at 3.58 Å)", "energy_meV_per_magnetic_atom": -3.0}, {"order": "spins opposed in none of the Ni3–Ni3 pairs at 3.04 Å, none of the Ni1–Ni1 pairs at 3.05 Å, none of the Ni2–Ni3 pairs at 3.08 Å and 3/4 of the Ni1–Ni3 pairs at 3.58 Å", "energy_meV_per_magnetic_atom": -2.1}, {"order": "spins opposed in none of the Ni3–Ni3 pairs at 3.04 Å, half of the Ni1–Ni1 pairs at 3.05 Å, 1/4 of the Ni2–Ni3 pairs at 3.08 Å and all of the Ni1–Ni3 pairs at 3.58 Å", "energy_meV_per_magnetic_atom": -1.9}, {"order": "spins opposed in all of the Ni3–Ni3 pairs at 3.04 Å, none of the Ni1–Ni1 pairs at 3.05 Å, none of the Ni2–Ni3 pairs at 3.08 Å and all of the Ni1–Ni3 pairs at 3.58 Å", "energy_meV_per_magnetic_atom": -1.4}, {"order": "parallel spins", "energy_meV_per_magnetic_atom": 0}]}, "structure": {"cell": {"a": 9.477, "b": 16.073, "c": 6.113}, "sites": [["Na", "4g", 0.2214, 0.033, 0], ["Ni", "4g", 0.0385, 0.5922, 0], ["Ni", "4g", 0.4917, 0.6421, 0], ["Ni", "8h", 0.2467, 0.2971, 0.2511], ["P", "4g", 0.0432, 0.219, 0], ["P", "4g", 0.2925, 0.4651, 0], ["P", "4g", 0.4522, 0.1607, 0], ["O", "4g", 0.1039, 0.3109, 0], ["O", "4g", 0.1186, 0.7753, 0], ["O", "4g", 0.1323, 0.4793, 0], ["O", "4g", 0.3627, 0.5484, 0], ["O", "4g", 0.3851, 0.8287, 0], ["O", "4g", 0.3828, 0.2518, 0], ["O", "8h", 0.0985, 0.6141, 0.3], ["O", "8h", 0.1046, 0.1816, 0.2095], ["O", "8h", 0.1618, 0.9116, 0.2982]], "relaxed_in": "r²SCAN+U (U = 2.4 eV on Ni)", "starting_structure": "a calculated one from the Materials Project"}, "ground_state": {"method": "r²SCAN+U", "program": "dft", "energy_above_hull_meV_per_atom": 20}, "notes_on_the_results": {"notes": ["By their coarse meshes of k-points, the list's energies can be several meV off.", "Spins are parallel out to 3.08 Å, and opposed in all of the Ni1–Ni3 pairs at 3.58 Å and in none of the Ni2–Ni3 pairs at 3.69 Å.", "This is the lowest state found from 82 collinear starts. The list's distances and energies, per Ni, are from rougher runs with fewer k-points, on the structure relaxed from parallel spins. With the full k-points, and relaxed only where that promised a gain, this state lies 3.0 meV per Ni below parallel spins. Relaxing this order promised next to no gain, so its structure is the one to which the parallel start relaxed. The list leaves out further states, from −1.8 up."]}}